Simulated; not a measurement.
{"formula": "HgCd3S4", "space_group": "P-43m", "property": "point defect", "of": {"defect": "Hg vacancy"}, "method": {"name": "HSE06 supercell at one k-point, with the atoms held where r²SCAN+rVV10 left them after a search in PBEsol, and corrected for its size", "program": "VASP 6.6.1, with our DFT code for the band gap and the permittivities, and pydefect 0.10.1 for the correction", "known_error": "This sort of defect wasn't checked systematically, but donors' levels deeper than 0.1 eV were 0.3 eV from measured ones on average, and anion vacancies' 0.5 eV; it binds localised holes less deeply than our study in r²SCAN, by up to 2 eV in the widest gaps."}, "notes": ["Charges from +4 to −2 were calculated, in a supercell of 48 atoms whose images lie 10.2 Å apart. There, at one mean-value k-point, away from Γ, VASP relaxed 30 defect structures with PBEsol, and then, with r²SCAN+rVV10, the best at each charge that the defect held. A relaxation stops, often at its first step in the second functional, once it is predicted to gain under 4 meV more in the first or 8 meV in the second, and that gain is counted. One that runs out of steps may have up to 50 meV left. The size correction (after Kumagai and Oba) uses a static permittivity of 11.4.", "Only the nearest neighbours are listed, so longer bonds may be left out.", "The remaining notes are on the crystal's structure and ground state.", "Without spin–orbit coupling, a narrow gap in r²SCAN+rVV10 of a compound of Sb, Te, Hg or Tl can be too wide as well as too narrow."], "caution": "Some of these results are doubtful; see the notes after them.", "values": {"host_band_gap_eV": 1.66, "stable_charges": null, "transition_levels": [{"charges": "+4/+2", "above_valence_band_eV": 0.24, "below_conduction_band_eV": 1.43}, {"charges": "+2/0", "above_valence_band_eV": 0.73, "below_conduction_band_eV": 0.93}, {"charges": "0/-2", "above_valence_band_eV": null, "below_conduction_band_eV": null}]}, "structure": {"cell": {"a": 5.861}, "sites": [["Hg", "1a", 0, 0, 0], ["Cd", "3c", 0, 0.5, 0.5], ["S", "4e", 0.2518, 0.2518, 0.2518]], "relaxed_in": "r²SCAN+rVV10", "starting_structure": "a calculated one from the Alexandria database"}, "ground_state": {"method": "r²SCAN+rVV10", "program": "our DFT code", "energy_above_hull_meV_per_atom": 15, "magnetic_order": "none"}, "notes_on_the_results": {"notes": ["VASP then ran HSE06 on seven of the defect's structures and on the perfect cell, with the atoms held. Those are the states that were stable in r²SCAN or might become so. The valence-band top is the perfect cell's highest level, moved by r²SCAN's step from its k-point to the true top, and the gap of 1.7 eV is HSE06's by our DFT code. These values leave out spin–orbit coupling, which hardly changes the ground state's gap.", "A hybrid can put a charge's structures and spins in another order than r²SCAN+rVV10 does, and tends to favour bonds between anions. So any other one that r²SCAN+rVV10 had relaxed was to be repeated too, if by r²SCAN+rVV10's differences of energy it would come within 0.2 eV of being stable in HSE06, within 0.5 eV at a charge that HSE06 hadn't yet run, or within 0.8 eV where it has more such bonds than r²SCAN+rVV10's choice. That added two runs, at a charge of +2 and +1, but none of them changes the stable states. One further state at a charge of +1 was left out, since r²SCAN+rVV10 holds its carriers only loosely. It may be stable all the same.", "The level (+4/+2) lies 0.24 eV above the valence-band top and 1.43 eV below the conduction-band bottom. (+2/0) lies 0.73 eV above the valence-band top and 0.93 eV below the conduction-band bottom. It takes more than one electron at once, but a charge between may be stable, so a negative U isn't shown.", "At a charge of −2, its 4 nearest S (at first 2.56 Å away) move about 0.25 Å inwards. At a charge of 0, one S atom nearby moves 1.0 Å towards the site, and then has 1 S at 2.11 Å, while one other S atom moves 1.0 Å towards the site. At a charge of +2, one S atom nearby moves 2.4 Å, into the empty site, and then has 2 S at 2.10 Å. At a charge of +4, one S atom nearby moves 2.2 Å, into the empty site, and then has 2 S at 1.98 to 2.12 Å, while one other S atom moves 2.2 Å towards the site, and 4 atoms have between them formed 3 S–S bonds of 1.98 to 2.13 Å.", "At a charge of 0 or above, the vacancy's holes can bond the anions around it in many ways. So further starting structures brought those anions together, or moved one towards the empty site. The most promising new structures, if any, were also relaxed in r²SCAN+rVV10, and count where it finds them clearly lower. A still lower one isn't ruled out. That near the valence-band top, and at so high a charge, (+4/+2) may not lie in the gap at all, given the error of the correction for the cell's size.", "The study in r²SCAN has these doubts, which the hybrid hasn't tested. With the Fermi level at the valence-band top, Cd on Hg's site and a distant vacancy of Cd together cost 0.7 eV less, so there this vacancy may turn into such a pair.", "Separate calculations, on this crystal or similar ones, suggest that, at a charge of +4, +2 or 0, the vacancy may have a lower structure than this search found. So the values that this is estimated to change most aren't given, and others may be off by some tenths of an eV. The other values and notes are for the structures that were found, which may persist behind a barrier that wasn't calculated."]}, "run_times": {"this_property": ["Our DFT code, r²SCAN single point, 2 runs (8 atoms): 5 s (54 k-points) and 10 s (256 k-points) on 4 vCPUs (AMD EPYC).", "Our DFT code, r²SCAN single point with band energies, 3 runs (8 atoms): from 6 s (5×5×5 k-mesh, bands at 4 k-points) to 8 s (54 k-points, bands at 19 k-points) on 4 vCPUs (AMD EPYC), summing to 21 s.", "Our DFT code, HSE06 single point (8 atoms, 5×5×5 k-mesh): 24 s on 16 vCPUs (AMD EPYC).", "Our DFT code, r²SCAN DFPT Γ-point phonons, permittivity and Born charges with their ground state (8 atoms, 108 k-points, 500-point k-mesh for the density and further k-points of its own for the field's response): 48 s on 16 vCPUs (AMD EPYC).", "pydefect, finite-size charge corrections, 49 runs: 2 to 3 s each on 4 vCPUs, summing to 2.0 min.", "Its runs, timed or not, include those on the perfect crystal, and the semilocal search for the defect's structures."]}}